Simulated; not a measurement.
{"title": "Infrared bands of the groups that end zinc-blende ZnS(110), with one H₂S for each top Zn, a third of them split into SH and H", "sort": "a face's ending", "surface": "zinc-blende ZnS(110), with one H₂S for each top Zn, a third of them split into SH and H", "series": [{"series": "faces that are ended with SH and H₂S", "what_changes": "the surface", "here": "zinc-blende ZnS(110), with one H₂S for each top Zn, a third of them split into SH and H"}], "method": {"structures": "The slab was cut from the bulk crystal, with 5 atomic layers and a bare, relaxed back. The lowest 2 are held. The top's arrangement is the lowest in DFT of several that annealing with the learned potential PET-MAD-S proposed. Its whole H₂S molecules would probably leave at the temperatures of deposition. r²SCAN+rVV10 in our DFT code relaxed the slab. The periodic cell is 11.39 by 10.74 Å at 90°, with about 10 Å of vacuum along z. For this record each method relaxed all but the 24 held atoms again, in that same cell, by our quasi-Newton optimiser on VASP's forces, to 0.015 eV/Å unless a doubt says otherwise.", "dft": "Plane-wave PAW DFT in VASP 6.6.1, with a cutoff of 520 eV, a 2×2 mesh of k-points shifted from Γ by 0.5 and 0.5 of a step, Gaussian smearing of 0.01 eV, a dipole correction, and no spin unless a note says so. A value is r²SCAN+rVV10's unless it names another method.", "vibrations": "Each method's force constants are from central differences of its forces, at ±0.03 Å, or ±0.015 Å for an H on C, N, O, F or another H. Only the atoms whose positions are listed move: the top's ending groups, and usually the atoms that hold them. The others are held in place, and atoms that a translation of the slab relates share their constants.", "bands": "A band gathers nearby modes with one assignment, and gives their summed intensity and their mean wavenumber, weighted by the intensities of r²SCAN+rVV10's modes. Another method's modes, and those with every moving H replaced by D, are matched by overlap, and left out where that is poor. Modes under 300 cm⁻¹ aren't given, nor the slab's own, nor most that are dark because like groups move out of phase. A band's coupling is the kinetic energy that the held neighbours would have as free masses, as a share of its own. It's stated from 4%, where the band is less sure, and the band is left out from 8%, or from 30% for a ligand's own motion. Some that are given still lie among the slab's own phonons, and would mix with them.", "assignments": "Our code makes the assignments, by each bond's share of the potential energy and the bends' kinetic energies. Shares are rough for bends, and for bonds in a ring or a bridge, so a name with a share under half is unsure too. “On” lists a group's bonded neighbours, and a dash says nothing of a bond's order. A group is called hydrogen-bonded if its H points towards a C, N, O or F within 2.2 Å, and weakly so within 2.6 Å. Those limits are 2.3 and 2.9 Å for a heavier chalcogen or halogen, and 1.8 and 2.05 Å for a hydride. A force constant is the Cartesian one between the bond's two atoms, along the bond, and not a valence one.", "intensities": "An intensity is the usual double-harmonic one, per mole of cells, for only the named directions of the field. The normal one is from the slope of the whole cell's dipole, so it includes the slab's screening, and is that for a field in the vacuum. That slope is found from the forces in fields of ±0.1 V/Å. The in-plane one sums both directions, from PBEsol's Born charges by perturbation theory, with no dipole correction. These are rough on so few k-points, and what their sum misses zero by is taken off the slab's own heavy atoms. ", "anharmonicity": "“With anharmonicity” is an estimate for stretches of H, which takes each bond as a Morse oscillator whose exponent is from DFT's forces at ±0.06 Å, with one exponent for all of a carbon's H. It's rough for hydrogen-bonded groups."}, "known_errors": ["Against 31 measured bands of groups on semiconductors, r²SCAN+rVV10's wavenumbers (with anharmonicity for stretches of H, and otherwise harmonic) are a median 0.6% off, or 12 cm⁻¹, with 12 too high. 30 are within 6%, and the worst is 7% off. Of 23 differences of 20 cm⁻¹ or more between like bands, 23 have the right sign, and their median error is 30%. That passed our marks, which were a median of 2.5%, nine in ten within 6%, four signs in five, and differences to 50%.", "Intensities weren't checked on surfaces. In 21 measured bands of 8 small gases, r²SCAN+rVV10's are a median 18% off, and lie between 0.7 and 1.6 times the measured ones, which are themselves unsure by 10 to 20%.", "On 10 structures, letting one more shell of atoms move moved the bands above 1200 cm⁻¹ by a median of under 0.1% (at most 0.9%), and moved or split the lower ones by a median 0.7% (at most 7.4%). The former's intensities of over 10 km/mol changed by a median of under 1% (at most 87%).", "On 10 structures, a cutoff of 800 eV with finer grids (or on a metal a finer k-mesh and semicore shells) moved the bands above 1200 cm⁻¹ by a median 0.4% (at most 0.9%), and moved or split the lower ones by a median 0.2% (at most 2.1%). The former's intensities of over 10 km/mol changed by a median 3% (at most 25%).", "Wavenumbers are unscaled, and are for this one structure at rest, with its periodic images moving in phase. Overtones, Fermi resonances, line widths, temperature, other conformers and sites, and coupling to groups that are held are all left out."], "on_this_surface": {"moving_atoms": "Zn₆H₁₂S₈", "modes_given": "36 of 78", "bands": [{"assignment": "free S–H stretch of hydrogen-bonded SH₂ on Zn", "at": "S69", "share_percent": 75, "mixed_with": "S–H stretch of SH on Zn (25%)", "modes": 1, "harmonic_per_cm": {"r²SCAN+rVV10": 2644, "rev-vdW-DF2": 2540, "PBEsol": 2574}, "with_anharmonicity_per_cm": 2539, "harmonic_with_D_per_cm": 1898, "normal_intensity_km_per_mol": {"r²SCAN+rVV10": 0.0, "rev-vdW-DF2": 0.0, "PBEsol": 0.0}, "in_plane_intensity_km_per_mol": {"PBEsol": 16}, "bond_Å": {"r²SCAN+rVV10": 1.346, "rev-vdW-DF2": 1.36, "PBEsol": 1.36}, "force_constant_eV_per_Å2": 24.6}, {"assignment": "S–H stretch of SH on Zn", "at": "S61", "share_percent": 75, "mixed_with": "free S–H stretch of hydrogen-bonded SH₂ on Zn (25%)", "modes": 1, "harmonic_per_cm": {"r²SCAN+rVV10": 2644, "rev-vdW-DF2": 2544, "PBEsol": 2580}, "with_anharmonicity_per_cm": 2538, "harmonic_with_D_per_cm": 1898, "normal_intensity_km_per_mol": {"r²SCAN+rVV10": 0.1, "rev-vdW-DF2": 0.2, "PBEsol": 0.0}, "in_plane_intensity_km_per_mol": {"PBEsol": 13}, "bond_Å": {"r²SCAN+rVV10": 1.345, "rev-vdW-DF2": 1.359, "PBEsol": 1.358}, "force_constant_eV_per_Å2": 24.9}, {"assignment": "S–H stretch of weakly hydrogen-bonded SH on Zn", "at": "S63", "modes": 1, "harmonic_per_cm": {"r²SCAN+rVV10": 2567, "rev-vdW-DF2": 2462, "PBEsol": 2429}, "with_anharmonicity_per_cm": 2441, "harmonic_with_D_per_cm": 1843, "normal_intensity_km_per_mol": {"r²SCAN+rVV10": 6.3, "rev-vdW-DF2": 5.8, "PBEsol": 8.7}, "in_plane_intensity_km_per_mol": {"PBEsol": 640}, "bond_Å": {"r²SCAN+rVV10": 1.349, "rev-vdW-DF2": 1.364, "PBEsol": 1.37}, "force_constant_eV_per_Å2": 23.6, "hydrogen_bond": "2.54 Å from H to S"}, {"assignment": "S–H stretch of weakly hydrogen-bonded SH on three Zn", "at": "S55 S60", "modes": 2, "harmonic_per_cm": {"r²SCAN+rVV10": 2566, "rev-vdW-DF2": 2456, "PBEsol": 2426}, "range_per_cm": [2553, 2586], "by_field_per_cm": {"normal": 2572, "in_plane": 2566}, "with_anharmonicity_per_cm": 2444, "harmonic_with_D_per_cm": 1843, "normal_intensity_km_per_mol": {"r²SCAN+rVV10": 5.5, "rev-vdW-DF2": 5.7, "PBEsol": 7.9}, "in_plane_intensity_km_per_mol": {"PBEsol": 750}, "bond_Å": {"r²SCAN+rVV10": 1.35, "rev-vdW-DF2": 1.365, "PBEsol": 1.369}, "force_constant_eV_per_Å2": 23.5, "hydrogen_bond": "2.72 Å from H to S"}, {"assignment": "S–H stretch of weakly hydrogen-bonded SH₂ on Zn", "at": "S71", "modes": 1, "harmonic_per_cm": {"r²SCAN+rVV10": 2449, "rev-vdW-DF2": 2331, "PBEsol": 2267}, "with_anharmonicity_per_cm": 2305, "harmonic_with_D_per_cm": 1760, "normal_intensity_km_per_mol": {"r²SCAN+rVV10": 14, "rev-vdW-DF2": 16, "PBEsol": 20}, "in_plane_intensity_km_per_mol": {"PBEsol": 1700}, "bond_Å": {"r²SCAN+rVV10": 1.36, "rev-vdW-DF2": 1.376, "PBEsol": 1.385}, "force_constant_eV_per_Å2": 21.8, "hydrogen_bond": "2.46 Å from H to S"}, {"assignment": "less bonded S–H stretch of hydrogen-bonded SH₂ on Zn", "at": "S67", "modes": 1, "harmonic_per_cm": {"r²SCAN+rVV10": 2428, "rev-vdW-DF2": 2334, "PBEsol": 2221}, "with_anharmonicity_per_cm": 2283, "harmonic_with_D_per_cm": 1743, "normal_intensity_km_per_mol": {"r²SCAN+rVV10": 0.7, "rev-vdW-DF2": 1.4, "PBEsol": 2.8}, "in_plane_intensity_km_per_mol": {"PBEsol": 440}, "bond_Å": {"r²SCAN+rVV10": 1.363, "rev-vdW-DF2": 1.378, "PBEsol": 1.393}, "force_constant_eV_per_Å2": 21.0, "hydrogen_bond": "2.53 Å from H to S"}, {"assignment": "S–H stretch of weakly hydrogen-bonded SH₂ on Zn", "at": "S65", "modes": 1, "harmonic_per_cm": {"r²SCAN+rVV10": 2404, "rev-vdW-DF2": 2314, "PBEsol": 2273}, "with_anharmonicity_per_cm": 2249, "harmonic_with_D_per_cm": 1727, "normal_intensity_km_per_mol": {"r²SCAN+rVV10": 0.6, "rev-vdW-DF2": 0.8, "PBEsol": 0.7}, "in_plane_intensity_km_per_mol": {"PBEsol": 540}, "bond_Å": {"r²SCAN+rVV10": 1.364, "rev-vdW-DF2": 1.378, "PBEsol": 1.385}, "force_constant_eV_per_Å2": 21.1, "hydrogen_bond": "2.52 Å from H to S"}, {"assignment": "S–H stretch of weakly hydrogen-bonded SH₂ on Zn", "at": "S65", "modes": 1, "harmonic_per_cm": {"r²SCAN+rVV10": 2343, "rev-vdW-DF2": 2223, "PBEsol": 2136}, "with_anharmonicity_per_cm": 2176, "harmonic_with_D_per_cm": 1685, "normal_intensity_km_per_mol": {"r²SCAN+rVV10": 27, "rev-vdW-DF2": 16, "PBEsol": 35}, "in_plane_intensity_km_per_mol": {"PBEsol": 2400}, "bond_Å": {"r²SCAN+rVV10": 1.368, "rev-vdW-DF2": 1.385, "PBEsol": 1.397}, "force_constant_eV_per_Å2": 20.2, "hydrogen_bond": "2.37 Å from H to S"}, {"assignment": "S–H stretch of weakly hydrogen-bonded SH₂ on Zn", "at": "S71", "modes": 1, "harmonic_per_cm": {"r²SCAN+rVV10": 2298, "rev-vdW-DF2": 2220, "PBEsol": 2163}, "with_anharmonicity_per_cm": 2123, "harmonic_with_D_per_cm": 1653, "normal_intensity_km_per_mol": {"r²SCAN+rVV10": 0.0, "rev-vdW-DF2": 13, "PBEsol": 2.5}, "in_plane_intensity_km_per_mol": {"PBEsol": 4100}, "bond_Å": {"r²SCAN+rVV10": 1.371, "rev-vdW-DF2": 1.385, "PBEsol": 1.393}, "force_constant_eV_per_Å2": 19.7, "hydrogen_bond": "2.38 Å from H to S"}, {"assignment": "S–H stretch of hydrogen-bonded SH₂ on Zn", "at": "S67", "modes": 1, "harmonic_per_cm": {"r²SCAN+rVV10": 2259, "rev-vdW-DF2": 2164, "PBEsol": 2075}, "with_anharmonicity_per_cm": 2079, "harmonic_with_D_per_cm": 1624, "normal_intensity_km_per_mol": {"r²SCAN+rVV10": 36, "rev-vdW-DF2": 36, "PBEsol": 38}, "in_plane_intensity_km_per_mol": {"PBEsol": 1800}, "bond_Å": {"r²SCAN+rVV10": 1.374, "rev-vdW-DF2": 1.39, "PBEsol": 1.402}, "force_constant_eV_per_Å2": 18.7, "hydrogen_bond": "2.26 Å from H to S"}, {"assignment": "S–H stretch of hydrogen-bonded SH₂ on Zn", "at": "S69", "modes": 1, "harmonic_per_cm": {"r²SCAN+rVV10": 2093, "rev-vdW-DF2": 2020, "PBEsol": 1871}, "with_anharmonicity_per_cm": 1879, "harmonic_with_D_per_cm": 1506, "normal_intensity_km_per_mol": {"r²SCAN+rVV10": 0.1, "rev-vdW-DF2": 0.1, "PBEsol": 0.6}, "in_plane_intensity_km_per_mol": {"PBEsol": 4800}, "bond_Å": {"r²SCAN+rVV10": 1.39, "rev-vdW-DF2": 1.404, "PBEsol": 1.424}, "force_constant_eV_per_Å2": 16.7, "hydrogen_bond": "2.25 Å from H to S"}, {"assignment": "scissor of SH₂ on Zn", "at": "S65 S67 S69 S71", "modes": 4, "harmonic_per_cm": {"r²SCAN+rVV10": 1165, "rev-vdW-DF2": 1129, "PBEsol": 1102}, "range_per_cm": [1158, 1180], "harmonic_with_D_per_cm": 835, "normal_intensity_km_per_mol": {"r²SCAN+rVV10": 3.1, "rev-vdW-DF2": 3.1, "PBEsol": 4.6}, "in_plane_intensity_km_per_mol": {"PBEsol": 380}}, {"assignment": "rock of SH₂ on Zn", "at": "S69", "share_percent": 61, "mixed_with": "wag of SH₂ on Zn (38%)", "modes": 1, "harmonic_per_cm": {"r²SCAN+rVV10": 674, "rev-vdW-DF2": 657, "PBEsol": 696}, "harmonic_with_D_per_cm": 481, "normal_intensity_km_per_mol": {"r²SCAN+rVV10": 0.0, "rev-vdW-DF2": 0.0, "PBEsol": 0.1}, "in_plane_intensity_km_per_mol": {"PBEsol": 1.7}}, {"assignment": "wag of SH₂ on Zn", "at": "S67", "share_percent": 50, "mixed_with": "bend of SH on Zn (19%); rock of SH₂ on Zn (18%)", "modes": 1, "harmonic_per_cm": {"r²SCAN+rVV10": 623, "rev-vdW-DF2": 616, "PBEsol": 650}, "harmonic_with_D_per_cm": 450, "normal_intensity_km_per_mol": {"r²SCAN+rVV10": 0.1, "rev-vdW-DF2": 0.0, "PBEsol": 0.0}, "in_plane_intensity_km_per_mol": {"PBEsol": 17}}, {"assignment": "rock of SH₂ on Zn", "at": "S65 S67 S71", "share_percent": 58, "mixed_with": "bend of SH on Zn (17%)", "modes": 3, "harmonic_per_cm": {"r²SCAN+rVV10": 596, "rev-vdW-DF2": 592, "PBEsol": 626}, "range_per_cm": [593, 614], "harmonic_with_D_per_cm": 428, "normal_intensity_km_per_mol": {"r²SCAN+rVV10": 0.9, "rev-vdW-DF2": 1.8, "PBEsol": 1.8}, "in_plane_intensity_km_per_mol": {"PBEsol": 43}}, {"assignment": "bend of SH on three Zn", "at": "S55 S60", "share_percent": 57, "mixed_with": "rock of SH₂ on Zn (17%); bend of SH on Zn (11%)", "modes": 5, "harmonic_per_cm": {"r²SCAN+rVV10": 576, "rev-vdW-DF2": 574, "PBEsol": 583}, "range_per_cm": [559, 618], "by_field_per_cm": {"normal": 581, "in_plane": 576}, "harmonic_with_D_per_cm": 417, "normal_intensity_km_per_mol": {"r²SCAN+rVV10": 5.1, "rev-vdW-DF2": 4.8, "PBEsol": 1.6}, "in_plane_intensity_km_per_mol": {"PBEsol": 89}}, {"assignment": "bend of SH on Zn", "at": "S61", "share_percent": 68, "mixed_with": "bend of SH on three Zn (27%)", "modes": 1, "harmonic_per_cm": {"r²SCAN+rVV10": 557, "rev-vdW-DF2": 556, "PBEsol": 541}, "harmonic_with_D_per_cm": 409, "normal_intensity_km_per_mol": {"r²SCAN+rVV10": 4.9, "rev-vdW-DF2": 2.4, "PBEsol": 3.9}, "in_plane_intensity_km_per_mol": {"PBEsol": 4.3}}, {"assignment": "wag of SH₂ on Zn", "at": "S65 S69 S71", "share_percent": 77, "modes": 3, "harmonic_per_cm": {"r²SCAN+rVV10": 505, "rev-vdW-DF2": 510, "PBEsol": 527}, "range_per_cm": [496, 515], "harmonic_with_D_per_cm": 368, "normal_intensity_km_per_mol": {"r²SCAN+rVV10": 9.3, "rev-vdW-DF2": 7.7, "PBEsol": 8.7}, "in_plane_intensity_km_per_mol": {"PBEsol": 43}}, {"assignment": "torsion of SH on Zn", "at": "S63", "share_percent": 63, "mixed_with": "bend of SH on three Zn (23%)", "modes": 1, "harmonic_per_cm": {"r²SCAN+rVV10": 468, "rev-vdW-DF2": 464, "PBEsol": 489}, "harmonic_with_D_per_cm": 340, "normal_intensity_km_per_mol": {"r²SCAN+rVV10": 0.0, "rev-vdW-DF2": 0.1, "PBEsol": 0.0}, "in_plane_intensity_km_per_mol": {"PBEsol": 120}}, {"assignment": "torsion of SH on Zn", "at": "S61", "share_percent": 70, "mixed_with": "torsion of SH₂ on Zn (23%)", "modes": 1, "harmonic_per_cm": {"r²SCAN+rVV10": 427, "rev-vdW-DF2": 427, "PBEsol": 452}, "harmonic_with_D_per_cm": 312, "normal_intensity_km_per_mol": {"r²SCAN+rVV10": 0.0, "rev-vdW-DF2": 0.0, "PBEsol": 0.0}, "in_plane_intensity_km_per_mol": {"PBEsol": 39}}, {"assignment": "torsion of SH₂ on Zn", "at": "S65 S69 S71", "modes": 2, "harmonic_per_cm": {"r²SCAN+rVV10": 331, "rev-vdW-DF2": 334, "PBEsol": 373}, "harmonic_with_D_per_cm": 237, "normal_intensity_km_per_mol": {"r²SCAN+rVV10": 6.1, "rev-vdW-DF2": 4.2, "PBEsol": 3.8}, "in_plane_intensity_km_per_mol": {"PBEsol": 210}}, {"assignment": "Zn–S stretch of SH on Zn", "at": "S61 S63", "modes": 2, "harmonic_per_cm": {"r²SCAN+rVV10": 304, "rev-vdW-DF2": 298, "PBEsol": 294}, "range_per_cm": [300, 306], "harmonic_with_D_per_cm": 299, "normal_intensity_km_per_mol": {"r²SCAN+rVV10": 6.3, "rev-vdW-DF2": 4.0, "PBEsol": 5.6}, "in_plane_intensity_km_per_mol": {"PBEsol": 76}, "bond_Å": {"r²SCAN+rVV10": 2.287, "rev-vdW-DF2": 2.3, "PBEsol": 2.291}, "force_constant_eV_per_Å2": 6.0}], "agreement": "rev-vdW-DF2's wavenumbers lie a mean 2.4% below r²SCAN+rVV10's, and it agrees on the order of 58 of 59 pairs of bands 20 to 200 cm⁻¹ apart. PBEsol's wavenumbers lie a mean 1.9% below r²SCAN+rVV10's, and it agrees on the order of 56 of 59 pairs of bands 20 to 200 cm⁻¹ apart.", "positions_Å": "Zn49 4.02 0.09 12.53; Zn50 3.52 5.44 12.58; Zn51 7.65 -0.16 12.41; Zn52 7.66 5.33 12.43; Zn53 -0.09 -0.02 12.42; Zn54 -0.03 5.15 12.45; S55 5.60 4.14 12.32; S60 1.97 -1.24 12.31; S61 3.89 1.39 14.40; H62 4.21 0.39 15.24; S63 3.62 6.72 14.47; H64 4.25 7.76 13.89; S65 7.72 1.19 14.47; H66 6.40 1.55 14.42; S67 7.38 6.69 14.42; H68 6.89 7.79 13.77; S69 0.25 1.29 14.44; H70 0.23 0.21 15.25; S71 -0.08 6.51 14.51; H72 -0.54 7.66 13.93; H73 5.52 3.31 13.38; H74 6.11 6.29 14.71; H75 8.21 2.33 13.90; H76 1.24 6.85 14.46; H77 1.64 1.34 14.43; H78 2.05 -2.09 13.36"}, "run_times": ["r²SCAN+rVV10 relaxation in VASP, after a rough warm-up in PBEsol (78 atoms): 3,363 s on 32 vCPUs (Intel Xeon).", "r²SCAN+rVV10 force constants and dipole derivatives by finite differences in VASP, after a rough warm-up in PBEsol, 8 runs (78 atoms): 5,105 to 11,303 s each on 32 vCPUs (AMD EPYC, Intel Xeon).", "r²SCAN+rVV10 forces in two fields along the normal in VASP, after a rough warm-up in PBEsol (78 atoms): 1,358 s on 32 vCPUs (AMD EPYC).", "rev-vdW-DF2 relaxation in VASP, after a rough warm-up in PBEsol (78 atoms): 3,266 s on 16 vCPUs (AMD EPYC).", "rev-vdW-DF2 force constants and dipole derivatives by finite differences in VASP, after a rough warm-up in PBEsol, 4 runs (78 atoms): 9,338 to 27,131 s each on 16 vCPUs (AMD EPYC).", "rev-vdW-DF2 forces in two fields along the normal in VASP, after a rough warm-up in PBEsol (78 atoms): 1,570 s on 16 vCPUs (Intel Xeon).", "PBEsol relaxation in VASP, after a rough warm-up in PBEsol (78 atoms): 1,952 s on 16 vCPUs (AMD EPYC).", "PBEsol force constants and dipole derivatives by finite differences in VASP, after a rough warm-up in PBEsol, 4 runs (78 atoms): 5,627 to 14,877 s each on 16 vCPUs (AMD EPYC).", "PBEsol Born charges by perturbation theory in VASP, after a rough warm-up in PBEsol (78 atoms): 6,003 s on 16 vCPUs (AMD EPYC).", "PBEsol forces in two fields along the normal in VASP, after a rough warm-up in PBEsol (78 atoms): 561 s on 16 vCPUs (AMD EPYC)."]}